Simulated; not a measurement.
{"title": "H• taking H from (*O)₃Si(CH₃), on α-cristobalite SiO₂(101) with 4.9 single silanols per nm²", "sort": "abstraction by a radical", "process": "chemical etching, by neutral molecules or atoms in a vacuum, with no ions, light or solvent", "equation": "(*O)₃Si(CH₃) + H(g) → (*O)₃Si(CH₂•) + H₂(g)", "notation": "A star marks an atom that is bound to the rest of the solid, a dot a dangling bond, and (g) one molecule or atom in the gas.", "surface": "α-cristobalite SiO₂(101) with 4.9 single silanols per nm². On the reacting Si atom, CH₃ took the place of OH.", "molecules": ["H, hydrogen atom"], "series": [{"series": "A radical takes an atom from the surface (the surface: α-cristobalite SiO₂(101) with 4.9 single silanols per nm²; the site: 1; the bond: to CH₃; the atom's end groups: (CH₃); the atom's bonds to the solid: 3)", "what_changes": "the etchant", "here": "H"}], "method": {"slab": "The slab was cut from the bulk crystal, with two sheets of tetrahedra. Its lowest layers are held at the bulk's places, and their cut bonds are capped with H. Its top was annealed with the learned potential PET-MAD-S 1.6, and r²SCAN+rVV10 then chose among several forms. For this record DFT relaxed all but the 40 held atoms of the slab's 114 (Si₃₂CH₁₈O₆₃), in a periodic cell of 12.86 by 12.86 Å at 99° (1.63 nm²) that is 25 Å high. The cell's sides and the held atoms' places were set beforehand, with our DFT code, another plane-wave PAW code.", "dft": "Plane-wave PAW DFT in VASP 6.6.1, with a cutoff of 500 eV, the Γ point alone, Gaussian smearing of 0.01 eV and a dipole correction. Each gas is one molecule in a box, at the same cutoff. The PAW datasets are VASP's C_GW_new, H_GW, O_GW_new and Si, whose projectors are applied in real space on slabs. Structures were converged on r²SCAN+rVV10's own forces, to 0.03 eV/Å unless a doubt says otherwise, by our optimiser, in which a learned potential only chooses the next point. Each energy is then a single point from a fresh start, with its total moment held at a whole number. Where a closed shell on a slab had orbitals that polarise easily, or a narrow gap, a start with opposed moments was tried too, and a triplet if that won, if the gap was narrow or, in r²SCAN+rVV10, if one atom had filled and empty levels close together. A molecule with a small gap was tried at other total moments. Other methods began from r²SCAN+rVV10's moments, and on a slab kept an open shell's total. The lowest state is given, and that search can miss a lower one. The values in HSE06-D3(BJ), rev-vdW-DF2 and RPBE are such single points on r²SCAN+rVV10's structures, and not those methods' own minima or saddles. RPBE has no dispersion term, so can put a state that dispersion binds, as it does a large adsorbed molecule, far too high. Short launches in RPBE start each run, seed its spins, and print the charges of r²SCAN+rVV10's orbitals, which they then hold still. Their energies and forces, of which VASP can warn, aren't used. HSE06's exact exchange is on VASP's coarser grid (PRECFOCK = Fast), which by an estimate puts about 1% of such cases off by 0.02 to 0.05 eV, or over 10% of a small value.", "search": "Paths were searched with the potential PET-MAD (PET-MAD-S 1.6, learned from r²SCAN without spin), with D3(BJ) added. From 3 choices of reacting atoms it relaxed 197 poses with the bonds half made, tried to climb from 32 of them to saddles, and drove the bonds from 16 other starts, and found 13 paths, repeats included. 3 of the lowest paths were then tried in DFT. The record gives one that runs downhill from the gas if there is one, and otherwise the lowest, preferring those without side reactions. Each saddle has a negative curvature in DFT, and was followed down on both sides. A lower path, or another reaction altogether, may exist. Any barrier between the gas and the path's start wasn't searched for in DFT. Beside those counts, a second search from 32 new starts, with another learned potential, offered DFT two further paths. The lowest product was also sought by a second search, from new starts.", "clusters": "A value “on a cluster” is the slab's in HSE06-D3(BJ), plus the named method's less HSE06-D3(BJ)'s on CH7Si, which is cut from each structure around the reacting atoms, with H on its 3 cut bonds. A gas is its own cluster. Those runs are PySCF's, all-electron and scalar-relativistic (X2C), with density fitting and no counterpoise correction. The functionals are in x2c-TZVPPall with added diffuse functions, and the VV10 and rVV10 terms are evaluated on densities that were converged without them. CCSD(T) is on restricted Hartree–Fock orbitals in x2c-TZVPPall, with a frozen core, and without the empty natural orbitals that MP2 and HSE06 hardly fill. MP2 adds those orbitals and the step to x2c-QZVPPall with diffuse functions, without extrapolating. Whatever the cluster leaves out, such as most of a molecule's binding by dispersion, stays the hybrid's. As a test of the cut, the change from r²SCAN+rVV10 to HSE06-D3(BJ) in the barrier differs by 0.05 eV between cluster and slab, or 16% of that value. In six steps of deposition, ωB97M-V's values on a cluster lay a mean 0.07 eV (6%) from its values on the whole slab in our DFT code, mostly binding more, and 0.19 eV (25%) for one adsorption.", "zero_point_terms": "They are harmonic, from the vibrations of 6 atoms at and around the reacting bonds, with all the others held. DFT's are from central differences of 0.03 Å, which soften the turning of an X–H, so that a free H₂'s or HF's reads up to about 200i cm⁻¹. "}, "known_errors": ["For five abstractions of H from silanes and germane by H or Br atoms in the gas, whose measured activation energies are 0.03 to 0.22 eV, r²SCAN+rVV10 and HSE06-D3(BJ) gave no barrier, and CCSD(T) on r²SCAN+rVV10's paths was 67% too low, so all missed our mark. These checks, and any counts of repeated searches, are from calculations in our DFT code, another code. The quickest 26 of 28 steps that were searched afresh in both codes had the same sort of outcome, though in one a search found only a part of the path. Their r²SCAN+rVV10 barriers and other energies differed by a mean 0.018 eV (under 2%), and by at most 0.05 eV but for two reaction energies (0.13 and 0.28 eV), whose searches probably found different products. The other 2 weren't compared.", "In a random 44 steps with a whole barrier, a harder search from another seed moved that by a mean 0.04 eV (3%), and lowered no highest saddle by over 0.05 eV, but in two it found only a barrier 0.3 or 0.5 eV (5 or 48%) higher. Of eight with a partial or stray path, it lowered one by 1.05 eV (75% of those barriers' mean). Of 11 with no barrier, it gave a saddle in one. ", "Energies are electronic ones, extrapolated to no smearing, with no zero-point, thermal or entropy terms and no spin–orbit coupling. They hold for this slab and coverage, and the slab's size wasn't varied for this case."], "doubts": ["Semilocal DFT spreads an unpaired electron too widely, which usually lowers a radical's barriers, and can remove them."], "reacting_bonds": {"mechanism_searched": "The radical takes H from C, and leaves with it.", "site_and_mechanism": "directly", "bonds_to_form": ["H115–H112"], "bonds_to_break": ["C111–H112"]}, "outcome": "One saddle was found on the path.", "values": [{"quantity": "barrier", "definition": "The energy of the saddle less that of the path's start.", "eV": {"r²SCAN+rVV10": 0.29, "CCSD(T) on a cluster": 0.51, "HSE06-D3(BJ)": 0.41, "rev-vdW-DF2": 0.23, "RPBE": 0.26, "ωB97M-V on a cluster": 0.51}, "agreement": "The slab's 3 methods with dispersion span 0.18 eV, or 62% of r²SCAN+rVV10's value.", "zero_point_term_to_add_eV": {"r²SCAN+rVV10": -0.08}}, {"quantity": "saddle's energy from the gas", "definition": "The energy of the saddle less that of the reactants apart. It's negative where the saddle lies below the gas's level.", "eV": {"r²SCAN+rVV10": 0.2, "CCSD(T) on a cluster": 0.48, "HSE06-D3(BJ)": 0.37, "rev-vdW-DF2": 0.14, "RPBE": 0.32, "ωB97M-V on a cluster": 0.49}, "agreement": "The slab's 3 methods with dispersion agree on the sign, and span 0.23 eV, or 115% of r²SCAN+rVV10's value. RPBE, without dispersion, has the same sign as r²SCAN+rVV10.", "zero_point_term_to_add_eV": {"r²SCAN+rVV10": -0.05}}, {"quantity": "reverse barrier", "definition": "The energy of the saddle less that of the path's end.", "eV": {"r²SCAN+rVV10": 0.37, "CCSD(T) on a cluster": 0.57, "HSE06-D3(BJ)": 0.36, "rev-vdW-DF2": 0.31, "RPBE": 0.4, "ωB97M-V on a cluster": 0.52}, "agreement": "The slab's 3 methods with dispersion span 0.06 eV, or 16% of r²SCAN+rVV10's value.", "zero_point_term_to_add_eV": {"r²SCAN+rVV10": -0.01}}, {"quantity": "largest rise", "definition": "Each method's own largest rise from one state to a later one, between the reactants and the products, among the states that it calculated. In r²SCAN+rVV10 it's from the path's start to the saddle.", "eV": {"r²SCAN+rVV10": 0.29, "CCSD(T) on a cluster": 0.51, "HSE06-D3(BJ)": 0.41, "rev-vdW-DF2": 0.23, "RPBE": 0.32, "ωB97M-V on a cluster": 0.51}, "agreement": "The slab's 3 methods with dispersion span 0.18 eV, or 62% of r²SCAN+rVV10's value.", "zero_point_term_to_add_eV": {"r²SCAN+rVV10": -0.08}}, {"quantity": "adsorption energy", "definition": "The energy of the path's start less that of the reactants apart. It's negative where the gas binds, before it reacts. Only places near the reacting sites were searched.", "eV": {"r²SCAN+rVV10": -0.09, "CCSD(T) on a cluster": -0.03, "HSE06-D3(BJ)": -0.04, "rev-vdW-DF2": -0.09, "RPBE": 0.05, "ωB97M-V on a cluster": -0.02}, "agreement": "The slab's 3 methods with dispersion agree on the sign, and span 0.05 eV. RPBE, without dispersion, has the opposite sign to r²SCAN+rVV10.", "zero_point_term_to_add_eV": {"r²SCAN+rVV10": 0.03}}, {"quantity": "reaction energy", "definition": "The energy of the products apart less that of the reactants apart. It's negative where the step releases energy. The surface after was relaxed from this path's end, and may not be in its lowest form.", "eV": {"r²SCAN+rVV10": -0.1, "CCSD(T) on a cluster": -0.02, "HSE06-D3(BJ)": 0.09, "rev-vdW-DF2": -0.1, "RPBE": -0.1, "ωB97M-V on a cluster": 0.05}, "agreement": "The slab's 3 methods with dispersion disagree on the sign, and span 0.19 eV. RPBE, without dispersion, has the same sign as r²SCAN+rVV10. ωB97M-V on a cluster has the opposite sign to r²SCAN+rVV10.", "zero_point_term_to_add_eV": {"r²SCAN+rVV10": -0.1}}, {"quantity": "reaction energy before anything leaves", "definition": "The energy of the path's end less that of the reactants apart.", "eV": {"r²SCAN+rVV10": -0.16, "CCSD(T) on a cluster": -0.09, "HSE06-D3(BJ)": 0.01, "rev-vdW-DF2": -0.17, "RPBE": -0.08, "ωB97M-V on a cluster": -0.02}, "agreement": "The slab's 3 methods with dispersion lie on both sides of zero, and span 0.18 eV, or 113% of r²SCAN+rVV10's value. RPBE, without dispersion, has the same sign as r²SCAN+rVV10.", "zero_point_term_to_add_eV": {"r²SCAN+rVV10": -0.04}}, {"quantity": "desorption energy of what leaves", "definition": "The energy of the products apart less that of the path's end. It includes the surface's relaxation afterwards, and no barrier to it was searched for.", "eV": {"r²SCAN+rVV10": 0.06, "CCSD(T) on a cluster": 0.07, "HSE06-D3(BJ)": 0.08, "rev-vdW-DF2": 0.06, "RPBE": -0.02, "ωB97M-V on a cluster": 0.07}, "agreement": "The slab's 3 methods with dispersion agree on the sign, and span 0.02 eV.", "zero_point_term_to_add_eV": {"r²SCAN+rVV10": -0.06}}], "rate_constants": {"about": "log₁₀ of rates in s⁻¹ over one saddle at one site, by harmonic transition-state theory. Each takes its method's energies, and r²SCAN+rVV10's quantum vibrations of the atoms that the zero-point terms cover, with those under 50 cm⁻¹ raised to that. The spread is that of the methods with dispersion. It isn't the whole error, since tunnelling, other paths, anharmonic motion and the other atoms' entropy are left out. None is given where a barrier is too low for the theory, or from a molecule that the method binds by under 3kT. They haven't been checked against measurements, and aren't rates of growth or etching.", "tables": [{"of": "From the gas over the saddle. It's for a free site and an ideal gas at 1 Torr, and holds while adsorbed molecules mostly desorb again. None is given where they would mostly fill the site.", "rates": [{"celsius": 25, "log10_per_second": {"r²SCAN+rVV10": 3.1, "CCSD(T) on a cluster": -1.6, "HSE06-D3(BJ)": 0.3, "rev-vdW-DF2": 4.1, "RPBE": 1.2, "ωB97M-V on a cluster": -1.8}, "spread_in_decades": 5.9}, {"celsius": 250, "log10_per_second": {"r²SCAN+rVV10": 4.0, "CCSD(T) on a cluster": 1.4, "HSE06-D3(BJ)": 2.5, "rev-vdW-DF2": 4.7, "RPBE": 2.9, "ωB97M-V on a cluster": 1.2}, "spread_in_decades": 3.5}, {"celsius": 600, "log10_per_second": {"r²SCAN+rVV10": 4.6, "CCSD(T) on a cluster": 3.0, "HSE06-D3(BJ)": 3.7, "rev-vdW-DF2": 5.0, "RPBE": 4.0, "ωB97M-V on a cluster": 2.9}, "spread_in_decades": 2.1}]}]}, "notes": ["Where two minima follow each other on the path, the saddle between them wasn't located. They can differ in conformation or in bonding.", "A separate search over sites and conformers found no product of this equation alone that lies more than 0.05 eV below this path's.", "In the potential, 9 of the 13 paths that were found reached the product with no saddle."], "states": {"about": "All of these are r²SCAN+rVV10's, unless a key names another method. An atom's number is its place in the cell, and a bonded neighbour is any atom within about 1.3 times the sum of the covalent radii, which at a saddle can be a mere contact. Energies count from the surface before the step, with any arriving gas far away. An imaginary wavenumber is from DFT's curvature along a direction that the optimiser's model gave, so its size is roughly a lower limit. Stiff vibrations are the harmonic ones above 1300 cm⁻¹, of the atoms around the reacting bonds alone. An atom's moment is that within its Voronoi cell. A slab's gap and edges are those of the whole thin slab at its k-points, surface states and underside included, so they aren't the material's own. Where a molecule has no bound empty level, its LUMO is a state of its box. The dipole is the whole cell's, and is positive where its positive end is on top. Bader's charges are from VASP's smooth valence density, in basins that critic2 found, and in tests lay up to 0.23 e from those of our DFT code (about 6% of Si's, and 10% of H's). ", "in_order": [{"state": "the surface before the step", "is": "a minimum", "lengths_Å": {"C111–H112": 1.09}, "stiff_vibrations_per_cm": [1432, 1441, 3028, 3111, 3119], "bonded_neighbours_Å": {"C111": "H113 1.09, H112 1.09, H114 1.09, Si81 1.83", "H112": "C111 1.09"}, "bader_charges_e": {"C111": -0.71, "H112": -0.04}, "gap_eV": {"r²SCAN+rVV10": 6.63, "HSE06-D3(BJ)": 7.57}, "band_edges_from_the_vacuum_eV": {"r²SCAN+rVV10": {"highest_filled": -7.98, "lowest_empty": -1.35}, "HSE06-D3(BJ)": {"highest_filled": -8.83, "lowest_empty": -1.27}}, "dipole_e_Å": 0.15}, {"state": "the arriving gas", "is": "an atom of H", "bonded_neighbours_Å": {"H115": "none"}, "bader_charges_e": {"H115": 0.0}, "moments_muB": {"molecule": 1.0, "H115": 1.0}}, {"state": "the path's start", "is": "a minimum", "energy_eV": -0.09, "lengths_Å": {"H115–H112": 4.0, "C111–H112": 1.09}, "stiff_vibrations_per_cm": [1431, 1440, 3025, 3109, 3112], "bonded_neighbours_Å": {"C111": "H112 1.09, H113 1.09, H114 1.09, Si81 1.83", "H112": "C111 1.09", "H115": "none"}, "bader_charges_e": {"C111": -0.78, "H112": 0.01, "H115": 0.01}, "moments_muB": {"cell": 1.0, "H115": 0.93}, "gap_eV": {"r²SCAN+rVV10": 4.79, "HSE06-D3(BJ)": 6.74}, "dipole_e_Å": 0.13}, {"state": "intermediate 1", "is": "a minimum", "energy_eV": -0.06, "lengths_Å": {"H115–H112": 2.33, "C111–H112": 1.09}}, {"state": "the saddle", "is": "a saddle", "energy_eV": 0.2, "lengths_Å": {"H115–H112": 0.91, "C111–H112": 1.38}, "angles_deg": {"C111–H112–H115": 176}, "imaginary_wavenumber_per_cm": 1062, "stiff_vibrations_per_cm": [1380, 1782, 3093, 3177], "bonded_neighbours_Å": {"C111": "H114 1.09, H113 1.09, H112 1.38, Si81 1.83", "H112": "H115 0.91, C111 1.38", "H115": "H112 0.91"}, "bader_charges_e": {"C111": -0.81, "H112": 0.08, "H115": -0.07}, "moments_muB": {"cell": 1.0, "H115": 0.44, "C111": 0.4}, "gap_eV": {"r²SCAN+rVV10": 2.47, "HSE06-D3(BJ)": 3.22}, "dipole_e_Å": 0.12}, {"state": "the path's end", "is": "a minimum", "energy_eV": -0.16, "lengths_Å": {"H115–H112": 0.75, "C111–H112": 2.79}, "stiff_vibrations_per_cm": [1384, 3121, 3219, 4303], "bonded_neighbours_Å": {"C111": "H114 1.09, H113 1.09, Si81 1.82", "H112": "H115 0.75", "H115": "H112 0.75"}, "bader_charges_e": {"C111": -0.83, "H112": 0.0, "H115": 0.01}, "moments_muB": {"cell": 1.0, "C111": 0.75}, "gap_eV": {"r²SCAN+rVV10": 3.19, "HSE06-D3(BJ)": 4.01}, "dipole_e_Å": 0.2}, {"state": "the surface after the step", "is": "a minimum", "stiff_vibrations_per_cm": [1384, 3120, 3218], "bonded_neighbours_Å": {"C111": "H114 1.09, H113 1.09, Si81 1.82"}, "bader_charges_e": {"C111": -0.79}, "moments_muB": {"cell": 1.0, "C111": 0.77}, "gap_eV": {"r²SCAN+rVV10": 3.23, "HSE06-D3(BJ)": 4.03}, "band_edges_from_the_vacuum_eV": {"r²SCAN+rVV10": {"highest_filled": -6.42, "lowest_empty": -3.19}, "HSE06-D3(BJ)": {"highest_filled": -6.95, "lowest_empty": -2.92}}, "dipole_e_Å": 0.15}, {"state": "the leaving gas", "is": "a molecule of H₂", "lengths_Å": {"H115–H112": 0.74}, "stiff_vibrations_per_cm": [4376], "bonded_neighbours_Å": {"H112": "H115 0.74", "H115": "H112 0.74"}, "bader_charges_e": {"H112": 0.03, "H115": -0.03}, "homo_lumo_gap_eV": {"r²SCAN+rVV10": 10.87, "HSE06-D3(BJ)": 11.46}}]}, "structures": {"about": "Positions in Å of the reacting groups and the atoms that hold them, with the vacuum along +z. The minima and saddles are r²SCAN+rVV10's. The slab is periodic in its plane, so two bonded atoms may be printed a cell apart.", "the path's start": "Si81 5.06 12.30 12.83; C111 4.90 11.54 14.49; H112 4.62 12.29 15.24; H113 4.15 10.75 14.49; H114 5.85 11.10 14.80; H115 2.37 8.99 15.13", "the saddle": "Si81 5.07 12.31 12.81; C111 4.88 11.56 14.47; H112 4.05 12.44 15.12; H113 4.28 10.65 14.53; H114 5.74 11.53 15.13; H115 3.48 12.98 15.59", "the path's end": "Si81 5.09 12.31 12.82; C111 4.96 11.53 14.46; H112 2.91 12.96 15.69; H113 4.30 10.69 14.65; H114 5.60 11.82 15.29; H115 2.60 13.43 16.18"}, "run_times": ["relaxations with the learned potential PET-MAD and D3(BJ) (114 atoms): 119 s on 8 vCPUs (AMD EPYC).", "search for the step's paths with the learned potential PET-MAD and D3(BJ) (115 atoms): 4,931 s on 16 vCPUs (AMD EPYC).", "starts for a second search with the learned potential PET-MAD and D3(BJ) (115 atoms): 303 s on 8 vCPUs (AMD EPYC).", "searches for saddles and their ends with a learned potential, and not DFT (115 atoms): 28 s on one shared H100.", "single points on a second search's paths with the learned potential PET-MAD and D3(BJ) (115 atoms): 134 s on 4 vCPUs (AMD EPYC).", "search for the lowest product with the learned potential PET-MAD and D3(BJ) (115 atoms): 261 s on 16 vCPUs (Intel Xeon).", "first guesses at the step's saddles with the learned potential PET-MAD and D3(BJ) (115 atoms): 382 s on 16 vCPUs (AMD EPYC).", "relaxations with a learned potential, and not DFT (113 atoms): 11 s on one shared H100.", "checks of the proposed structures with the learned potential PET-MAD and D3(BJ) (115 atoms): 59 s on 8 vCPUs (AMD EPYC).", "single points of a molecule or a capped cluster in HSE06-D3(BJ), ωB97M-V, r²SCAN+rVV10, in a triple-zeta basis, in PySCF, 7 runs (1 to 9 atoms): 6 to 61 s each on 8 vCPUs (AMD EPYC, Intel Xeon).", "CCSD(T) of a molecule or a capped cluster in a triple-zeta basis, with MP2 in a quadruple-zeta one, in PySCF, 7 runs (1 to 9 atoms): 4 to 46 s each on 8 vCPUs (AMD EPYC, Intel Xeon)."]}